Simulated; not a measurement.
{"formula": "SrRh2SnSb", "space_group": "P4/nmm", "property": "plasma frequency and Fermi velocity", "method": {"name": "r²SCAN", "program": "The DFT code and BoltzTraP2 26.3.1", "known_error": "In our tests on 28 metals, its plasma frequencies missed the measured ones by 13% in the median and were mostly too high, most of all in the magnets Fe and FeSn, at 1.7 and 2.6 times the measured."}, "notes": ["BoltzTraP2 interpolated the bands from 594 irreducible k-points. The sums over the Fermi surface are at 300 K, without spin–orbit coupling. The plasma frequency is Drude's, unscreened. All electrons are taken to have one mean free path λ, which isn't calculated. Correlations that make electrons heavier are left out."], "structure": {"origin_choice": 2, "cell": {"a": 4.612, "c": 10.463}, "sites": [["Sr", "2c", 0.25, 0.25, 0.2479], ["Rh", "2a", 0.75, 0.25, 0], ["Rh", "2c", 0.25, 0.25, 0.6202], ["Sn", "2c", 0.25, 0.25, 0.8746], ["Sb", "2b", 0.75, 0.25, 0.5]], "relaxed_in": "r²SCAN", "starting_structure": "a calculated one from the Open Quantum Materials Database"}, "values": {"plasma_frequency_eV": 3.89, "rms_fermi_velocity_1e5_m_per_s": 5.07, "resistivity_times_mean_free_path_1e-16_ohm_m2": 17.8, "lowest_plasma_frequency_eV": 2.74, "highest_plasma_frequency_eV": 4.35, "resistivity_times_mean_free_path_along_best_axis_1e-16_ohm_m2": 14.3, "resistivity_times_mean_free_path_along_worst_axis_1e-16_ohm_m2": 34.5}, "ground_state": {"method": "r²SCAN", "program": "dft", "energy_above_hull_meV_per_atom": 39, "magnetic_order": "none"}, "notes_on_the_results": {"notes": ["The plasma frequency is 4.35 eV in the ab plane and 2.74 along c, with a root mean square of 3.89. On their own k-mesh, these sums have 0.50 states per eV and atom at the Fermi level.", "The resistivity times λ is 14.3 × 10⁻¹⁶ Ω m² in the ab plane and 34.5 along c, with a harmonic mean of 17.8.", "The remaining notes are on the crystal's structure and ground state.", "The crystal lies 39 meV per atom above another structure of this formula, one from OQMD in space group P4/nmm too but with its atoms arranged differently."]}, "run_times": {"this_property": ["r²SCAN single point with band energies (10 atoms, 196 k-points, bands at 40 k-points): 19 s on 4 vCPUs (Intel Xeon).", "r²SCAN single point with band energies, 6 runs (10 atoms, 196 k-points): from 8 s (bands at 105 k-points) to 31 s (bands at 320 k-points) on 16 vCPUs, summing to 91 s.", "BoltzTraP2, band interpolation and Boltzmann transport, 4 runs (10 atoms, 9 bands): from 6 s (40 irreducible k-points) to 11 s (594 irreducible k-points) on 4 vCPUs (AMD EPYC), summing to 33 s.", "Together these used 28 vCPU-minutes."]}}